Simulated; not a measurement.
{"formula": "ZnMn2GeO6", "space_group": "R3", "property": "refractive index and optical absorption", "method": {"name": "r²SCAN+U by independent particles, moved to HSE06's gap, without excitons, local fields, phonons or spin–orbit coupling", "program": "dft", "known_error": "We have no test on magnets, and in our tests on 54 other crystals with direct gaps over 1.2 eV, it missed the refractive index measured below the gap by 3% on average."}, "notes": ["In a magnet one shift for all transitions is crude, and those within an ion's own shell, which colour many such crystals, are missing.", "The onsets share the error of HSE06's gap. In our tests on 44 magnetic insulators of 3d metals, HSE06 missed the measured gap, mostly an edge of absorption, by 0.7 eV on average, and was usually too wide.", "Coordinates of k are in the reciprocal axes of the conventional cell.", "The remaining notes are on the crystal's structure and ground state.", "In our tests on oxides, the gap in r²SCAN with a U missed measured ones by 0.5 eV on average, and was about as often too wide as too narrow.", "r²SCAN+U can choose the wrong magnetic order, or give one to a crystal that really has none."], "values": {"refractive_index_at_long_wavelengths": 2.44, "electronic_permittivity": 5.95, "refractive_index_at_589_nm": 3.45, "refractive_index_at_589_nm_by_polarisation": {"across c": 3.56, "along c": 3.24}, "birefringence_at_long_wavelengths": 0.054, "birefringence_at_589_nm": 0.32, "abbe_number": null, "onset_of_direct_absorption_at_1_per_μm_eV": 1.99, "onset_above_band_gap_eV": 0.11, "onset_of_direct_absorption_at_10_per_μm_eV": 2.09, "direct_absorption_at_589_nm_per_μm": 12, "efficiency_of_an_ideal_solar_cell_0.5_μm_thick_by_direct_absorption_percent": 20.8}, "structure": {"cell": {"a": 5.006, "c": 14.034}, "sites": [["Zn", "3a", 0, 0, 0], ["Mn", "3a", 0, 0, 0.2114], ["Mn", "3a", 0, 0, 0.7312], ["Ge", "3a", 0, 0, 0.5273], ["O", "9b", 0.0116, 0.3789, 0.7954], ["O", "9b", 0.043, 0.6917, 0.2806]], "relaxed_in": "r²SCAN+U (U = 1.7 eV on Mn)", "starting_structure": "a calculated one from the Alexandria database"}, "ground_state": {"method": "r²SCAN+U", "program": "dft", "energy_above_hull_meV_per_atom": 43, "magnetic_order": "ferromagnetic"}, "notes_on_the_results": {"notes": ["Every transition is moved up by 0.90 eV, which makes the least direct gap 1.99 eV, as in HSE06. The band gap in HSE06 is 1.88 eV, and without phonons nothing is absorbed between the two.", "The transition across r²SCAN+U's least direct gap, at the zone-boundary point k = (0.5, 0, 0.5), is weak: its Kane energy 2|p|²/m is 0.32 eV, as a mean over polarisations (0.36 across c and 0.25 along c). No transition at that point up to 3.0 eV higher has a mean Kane energy of 1 eV.", "Up to 9 eV, the mean ε₂, smoothed by 0.1 eV, has peaks of 8.0 at 2.5 eV, 3.0 at 4.1 eV, 4.1 at 6.7 eV and 3.5 at 7.9 eV.", "Light of 589 nm lies above the direct gap, so the index there is the real part of a complex one, which we haven't tested and which can change fast with the wavelength. The mean index doesn't rise from 656 nm to 486, where it is 2.96 and 2.59, so it has no Abbe number.", "Sunlight (AM1.5G) offers 17.4 mA/cm² above the band gap of 1.88 eV, of which a film 500 nm thick on a mirror, with no reflection at its front, absorbs 14.3 by direct transitions. With only the radiative loss of a perfect absorber with that gap, a film's efficiency would be 20.8%.", "The remaining notes are on the crystal's structure and ground state.", "The gap depends on the magnetic order: on the k-points of the final runs in r²SCAN+U, an order with opposed spins at +0.6 meV per Mn has a gap about 0.4 eV wider than the given order's."]}, "run_times": {"this_property": ["HSE06 single point with band energies (10 atoms, 4×4×4 k-mesh, bands at 2 k-points, spin-polarised): 30 s on 16 vCPUs (AMD EPYC).", "r²SCAN+U single point with independent-particle optics (10 atoms, 8×8×8 k-mesh, 86 bands, k·p interpolation between the k-points, spin-polarised): 41 s on 16 vCPUs (AMD EPYC).", "r²SCAN+U single point with independent-particle optics (10 atoms, 8×8×8 k-mesh, 1 k-point for the optics, 23 empty bands, spin-polarised): 32 s on 16 vCPUs (AMD EPYC).", "Together these used 27 vCPU-minutes."]}}